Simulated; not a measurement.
{"formula": "KFe4(PO4)3", "space_group": "P2_1/c", "property": "magnetic ground state among collinear orders", "method": {"name": "r²SCAN+U (U = 2.5 eV on Fe)", "program": "dft", "known_error": "On oxides and halides with a U in our tests, it told rightly whether a magnet has a net moment or is an antiferromagnet in 158 of 184, missed measured ordered moments by 0.3 μB on average, and gave an order to 10 of 11 that really have none. Its competing phases and elements may have used any of our builds. Put on one zero, their energies agreed within 0.13 meV per atom in nine of ten, but about one magnetic run in fifty ended in another state."}, "notes": ["The moments are spins alone, and a site's is that within a sphere whose radius is about 0.4 of its atom's shortest bond.", "A label such as Fe3 counts that element's sites, in the structure's order.", "In our tests on oxides, the gap in r²SCAN with a U missed measured ones by 0.5 eV on average, and was about as often too wide as too narrow.", "With a U, an order of the d orbitals can distort a crystal far more than it really does."], "caution": "Some of these results are doubtful; see the notes after them.", "structure": {"cell": {"a": 6.25, "b": 9.828, "c": 17.742, "beta": 110.33}, "sites": [["K", "4e", 0.049, 0.2052, 0.0348], ["Fe", "4e", 0.0495, 0.2461, 0.2963], ["Fe", "4e", 0.3469, 0.5183, 0.36], ["Fe", "4e", 0.4108, 0.5381, 0.9059], ["Fe", "4e", 0.4459, 0.7485, 0.199], ["P", "4e", 0.1578, 0.0455, 0.6662], ["P", "4e", 0.2245, 0.0381, 0.215], ["P", "4e", 0.4695, 0.214, 0.9634], ["O", "4e", 0.0152, 0.5943, 0.3275], ["O", "4e", 0.0844, 0.5904, 0.8805], ["O", "4e", 0.1696, 0.6108, 0.182], ["O", "4e", 0.2258, 0.6176, 0.7226], ["O", "4e", 0.2307, 0.1593, 0.9089], ["O", "4e", 0.2419, 0.1191, 0.7511], ["O", "4e", 0.3067, 0.1008, 0.302], ["O", "4e", 0.3159, 0.0861, 0.6217], ["O", "4e", 0.371, 0.685, 0.5852], ["O", "4e", 0.3946, 0.0905, 0.1768], ["O", "4e", 0.4486, 0.6431, 0.4564], ["O", "4e", 0.4553, 0.1322, 0.4783]], "relaxed_in": "r²SCAN+U (U = 2.5 eV on Fe)", "starting_structure": "a calculated one from the Materials Project"}, "values": {"magnetic_order": "ferrimagnetic", "kind_of_order_is_decided_in_this_method": false, "net_moment_μB_per_formula_unit": 8.0, "magnetisation_T": 0.36, "site_moments_μB": {"Fe3": -3.39, "Fe2": 3.43, "Fe4": 3.42, "Fe1": 3.44, "O4": 0.04, "O12": -0.04, "O6": 0.06, "O3": 0.06, "O10": 0.04, "O1": 0.04, "O5": 0.05, "O9": 0.06}, "list_of_orders": [{"order": "spins opposed in none of the Fe1–Fe4 pairs at 3.13 Å, none of the Fe3–Fe3 pairs at 3.22 Å, all of the Fe3–Fe4 pairs at 3.65 Å and half of the Fe1–Fe2 pairs at 3.75 Å", "energy_meV_per_magnetic_atom": -3.5}, {"order": "the ground state's order (spins opposed in none of the Fe1–Fe4 pairs at 3.13 Å, none of the Fe3–Fe3 pairs at 3.22 Å, all of the Fe3–Fe4 pairs at 3.65 Å and none of the Fe1–Fe2 pairs at 3.75 Å)", "energy_meV_per_magnetic_atom": -3.5}, {"order": "spins opposed in none of the Fe1–Fe4 pairs at 3.13 Å, none of the Fe3–Fe3 pairs at 3.22 Å, all of the Fe3–Fe4 pairs at 3.65 Å and all of the Fe1–Fe2 pairs at 3.75 Å", "energy_meV_per_magnetic_atom": -3.3}, {"order": "parallel spins", "energy_meV_per_magnetic_atom": 0}, {"order": "spins opposed in all of the Fe1–Fe4 pairs at 3.13 Å, all of the Fe3–Fe3 pairs at 3.22 Å, none of the Fe3–Fe4 pairs at 3.65 Å and none of the Fe1–Fe2 pairs at 3.75 Å", "energy_meV_per_magnetic_atom": 2.3}]}, "ground_state": {"method": "r²SCAN+U", "program": "dft", "energy_above_hull_meV_per_atom": 3}, "notes_on_the_results": {"notes": ["By their coarse meshes of k-points, the list's energies can be several meV off.", "The crystal's relaxation began in space group Pnnm with 80 atoms in the primitive cell, and didn't keep that symmetry.", "The magnetic order is undecided, since the lowest states are too close to rank with confidence. One of them has opposed spins and no net moment, and the values are for another. Spins are parallel out to 3.28 Å, and opposed in all of the Fe3–Fe4 pairs at 3.65 Å and in all of the Fe1–Fe3 pairs at 3.69 Å.", "This is the lowest state found from 77 collinear starts. The list's distances and energies, per Fe, are from rougher runs with fewer k-points, on the structure relaxed from parallel spins. With the full k-points, and relaxed only where that promised a gain, this state lies 3.5 meV per Fe below parallel spins. Relaxing this order promised next to no gain, so its structure is the one to which the parallel start relaxed. The list leaves out further states, from −3.0 up.", "The electrons with a U may settle in several states, and this is the lowest that a search found in this cell. The orbitals with a U have less symmetry than the starting structure, and the atoms were free to follow."]}}